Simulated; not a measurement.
{"formula": "CrI2", "space_group": "Cmc2_1", "property": "Bader charges", "method": {"name": "r²SCAN+U+rVV10 (U = 1 eV on Cr), with Bader's analysis of the density", "program": "our DFT code", "known_error": "In our tests on over 100 crystals, our DFT code's and VASP's mean charges of an element differed by 0.01 e in the median, and by about 0.3 e at most, in perchlorates, where our DFT code's match a calculation with all the electrons."}, "notes": ["A Bader charge is not an oxidation state: in a salt it's usually smaller, and in an alloy it also counts how the atoms share the space.", "Our own script averages the atoms' charges, and gives any maximum of the density on a bond between two like atoms of a non-metal or metalloid to those atoms.", "The values leave out spin–orbit coupling.", "The remaining notes are on the crystal's structure and ground state.", "In our tests on five chlorides and bromides, the gap in r²SCAN with a U was up to 1.5 eV too narrow.", "r²SCAN+U+rVV10 can choose the wrong magnetic order, or give one to a crystal that really has none."], "caution": "The crystal's structure or ground state is in some doubt; see the notes after the results.", "structure": {"cell": {"a": 3.945, "b": 7.559, "c": 13.557}, "sites": [["Cr", "4a", 0, 0.1632, 0], ["I", "4a", 0, 0.2065, 0.378], ["I", "4a", 0, 0.4679, 0.6219]], "relaxed_in": "r²SCAN+U+rVV10 (U = 1 eV on Cr)", "starting_structure": "a calculated one from the Materials Project"}, "values": {"mean_charges_e": {"Cr": 1.11, "I": -0.55}, "mean_basin_volumes_Å3": {"Cr": 14.0, "I": 43.4}}, "ground_state": {"method": "r²SCAN+U+rVV10", "program": "our DFT code", "energy_above_hull_meV_per_atom": 0, "magnetic_order": "antiferromagnetic"}, "notes_on_the_results": {"notes": ["The remaining notes are on the crystal's structure and ground state.", "The crystal's relaxation moved far from the starting structure.", "The lowest calculated mixture of competing phases rests on the fitted energy of Cr, with which that metal's compounds are usually off by 0.1 eV for each of its atoms, and seldom by over 0.3. Alloys and other metal-rich compounds of Cr are left out in r²SCAN+U+rVV10, and one of them might lower the mixture."]}, "run_times": {"this_property": ["Our DFT code, r²SCAN+U+rVV10 single point with Bader charges (12 atoms, 120 k-points, spin-polarised): 34 s on 16 vCPUs (AMD EPYC)."]}}